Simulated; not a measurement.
{"formula": "Zr2TiCo3", "space_group": "Imma", "property": "Bader charges", "method": {"name": "r²SCAN, with Bader's analysis of the density", "program": "our DFT code", "known_error": "In our tests on over 100 crystals, our DFT code's and VASP's mean charges of an element differed by 0.01 e in the median, and by about 0.3 e at most, in perchlorates, where our DFT code's match a calculation with all the electrons."}, "notes": ["A Bader charge is not an oxidation state: in a salt it's usually smaller, and in an alloy it also counts how the atoms share the space.", "Our own script averages the atoms' charges, and gives any maximum of the density on a bond between two like atoms of a non-metal or metalloid to those atoms.", "Electrons between the atoms, as in an electride, count as an atom's unless the density has a maximum there.", "The remaining notes are on the crystal's structure and ground state.", "r²SCAN puts the magnetic metals Cr, Fe and Co too low in energy beside many of their compounds, so one that has been made can seem unstable, most of all where that element is among its competing phases.", "r²SCAN can give a metal moments that are too large, or that the real one lacks, and can choose the wrong order."], "values": {"mean_charges_e": {"Zr": 1.35, "Ti": 1.31, "Co": -1.33}, "mean_basin_volumes_Å3": {"Zr": 14.1, "Ti": 10.6, "Co": 18.0}}, "structure": {"cell": {"a": 4.421, "b": 6.302, "c": 13.342}, "sites": [["Zr", "4e", 0, 0.25, 0.1661], ["Zr", "4e", 0, 0.25, 0.5038], ["Ti", "4e", 0, 0.25, 0.8299], ["Co", "4a", 0, 0, 0], ["Co", "8h", 0, 0.016, 0.6716]], "relaxed_in": "r²SCAN", "starting_structure": "a calculated one from the Alexandria database"}, "ground_state": {"method": "r²SCAN", "program": "our DFT code", "energy_above_hull_meV_per_atom": 32, "magnetic_order": "ferromagnetic"}, "run_times": {"this_property": ["Our DFT code, r²SCAN single point with Bader charges (12 atoms, 512 k-points, spin-polarised): 36 s on 16 vCPUs (AMD EPYC)."]}}